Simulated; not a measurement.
{"formula": "K9InSe7", "space_group": "P2_1/c", "property": "relaxed structure and formation energy", "method": {"name": "r²SCAN+rVV10", "program": "dft"}, "notes": ["A learned potential took the relaxation's first steps, and DFT finished it. No distortion of lower symmetry was looked for, except any that an order of spins or orbitals brings, so the crystal may be unstable against one.", "The hull is built from a list of measured and predicted phases of these elements, in the same method. Most of those were relaxed by a learned potential and then loosely by DFT, which in a few left the potential's cell as it was.", "A label such as K1 counts that element's sites, in the structure's order.", "The formation energy is relative to bcc K, fcc In and trigonal Se.", "Our list of phases has no other structure of this formula, so none was compared.", "The gap in r²SCAN+rVV10 is typically 20 to 30% too narrow, by our tests."], "structure": {"cell": {"a": 11.162, "b": 8.146, "c": 24.792, "beta": 102.44}, "sites": [["K", "4e", 0.0143, 0.0793, 0.2717], ["K", "4e", 0.1176, 0.1377, 0.4514], ["K", "4e", 0.1638, 0.0435, 0.0651], ["K", "4e", 0.236, 0.5631, 0.091], ["K", "4e", 0.2663, 0.564, 0.7155], ["K", "4e", 0.2904, 0.0708, 0.7994], ["K", "4e", 0.3565, 0.5854, 0.4577], ["K", "4e", 0.4256, 0.0625, 0.4213], ["K", "4e", 0.4576, 0.2346, 0.667], ["In", "4e", 0.0555, 0.6997, 0.3726], ["Se", "4e", 0.034, 0.1143, 0.8519], ["Se", "4e", 0.0912, 0.7448, 0.9776], ["Se", "4e", 0.1566, 0.1893, 0.679], ["Se", "4e", 0.236, 0.6842, 0.8346], ["Se", "4e", 0.3772, 0.2334, 0.5323], ["Se", "4e", 0.4372, 0.6202, 0.624], ["Se", "4e", 0.4749, 0.667, 0.1956]], "relaxed_in": "r²SCAN+rVV10", "before_relaxation": {"source": "a calculated one from the Materials Project", "space_group": "P2_1/c", "cell": {"a": 11.42, "b": 8.297, "c": 25.32, "beta": 102.5}, "sites": [["K", "4e", 0.014, 0.0757, 0.2723], ["K", "4e", 0.1169, 0.1397, 0.4518], ["K", "4e", 0.1645, 0.0417, 0.0646], ["K", "4e", 0.2358, 0.5571, 0.0907], ["K", "4e", 0.2652, 0.5699, 0.7161], ["K", "4e", 0.2909, 0.0759, 0.7986], ["K", "4e", 0.3566, 0.5857, 0.4573], ["K", "4e", 0.4258, 0.0593, 0.4215], ["K", "4e", 0.4567, 0.2411, 0.6657], ["In", "4e", 0.0555, 0.6958, 0.3723], ["Se", "4e", 0.0343, 0.1162, 0.8516], ["Se", "4e", 0.0907, 0.7449, 0.9766], ["Se", "4e", 0.1553, 0.1937, 0.6787], ["Se", "4e", 0.235, 0.6896, 0.8347], ["Se", "4e", 0.3768, 0.2339, 0.5314], ["Se", "4e", 0.4367, 0.6301, 0.6261], ["Se", "4e", 0.4735, 0.6598, 0.1968]]}}, "values": {"formation_energy_eV_per_atom": -1.257, "energy_above_hull_meV_per_atom": 0, "cohesive_energy_eV_per_atom": 3.01, "band_gap_eV": 2.22, "gap_is_direct": false, "least_direct_gap_eV": 2.24, "density_g_per_cm3": 3.08, "volume_Å3_per_atom": 32.38, "magnetic_order": "none", "dimensions_of_bonding": 3, "is_polar": false, "nearest_neighbours_Å": {"Se–Se": 2.45, "In–Se": 2.58, "K–Se": 3.17}, "neighbours": {"K1": "6 Se at 3.17 to 3.91 Å, 2 K at 3.59 and 3.69 Å and 1 In at 3.63 Å [KSe₆ octahedron, uneven bonds, angles 70 to 105°]", "K2": "4 Se at 3.17 to 3.33 Å [KSe₄, with angles of 92 to 139°]", "K3": "6 Se at 3.24 to 3.58 Å and 1 In at 3.41 Å [KSe₆ octahedron, uneven bonds, angles 69 to 110°]", "K4 and K8": "5 Se at 3.23 to 3.43 Å", "K5": "6 Se at 3.20 to 3.74 Å and 3 K (1 at 3.59, 1 at 3.76 and 1 at 3.78 Å)", "K6": "6 Se (5 at 3.19 to 3.41 and 1 at 4.11 Å), 4 K at 3.69 to 4.14 Å and 1 In at 4.13 Å", "K7": "6 Se at 3.28 to 4.04 Å, 1 In at 3.68 Å and 4 K at 3.70 to 4.10 Å [1 more Se at 4.29 Å]", "K9": "6 Se at 3.27 to 3.46 Å [KSe₆ octahedron, angles 72 to 102°]", "In": "4 Se at 2.58 to 2.61 Å [InSe₄ tetrahedron, angles 102 to 113°]", "Se1 and Se2": "1 In at 2.59 to 2.61 Å and 6 K at 3.17 to 3.56 Å", "Se3 and Se4": "1 In at 2.58 to 2.60 Å and 7 K at 3.19 to 3.91 Å", "Se5": "8 K at 3.23 to 3.39 Å", "Se6 and Se7": "1 Se at 2.45 Å and 8 K at 3.25 to 4.11 Å"}, "lowest_mixture_of_other_formulas": [{"formula": "K12In2Se9", "space_group": "P2_1/c", "share_of_atoms": 0.676, "formation_energy_eV_per_atom": -1.29, "structure_is_from": "the Materials Project"}, {"formula": "K2Se2", "space_group": "P-62m", "share_of_atoms": 0.206, "formation_energy_eV_per_atom": -1.11, "structure_is_from": "the Materials Project"}, {"formula": "K5Se3", "space_group": "I4/m", "share_of_atoms": 0.118, "formation_energy_eV_per_atom": -1.258, "structure_is_from": "the Materials Project"}], "energy_above_that_mixture_meV_per_atom": -8}, "notes_on_the_results": {"notes": ["The relaxed crystal is itself among the listed phases, one from the Materials Project, and the Materials Project or the COD lists a sample in its space group.", "No moments survive from a start with parallel spins.", "The band gap is indirect, from the zone-boundary point k = (0.5, 0.5, 0) to a point near k = (0, 0.25, 0). The least direct gap lies at a point near k = (0, 0.28, 0). Here k is in the reciprocal axes of the conventional cell."], "on_the_method": {"known_error": "On compounds with a large volume per atom in our tests, it missed measured formation enthalpies by 0.06 eV per atom and volumes by 1.7% on average. Its competing phases and elements may have used any of our builds. Put on one zero, their energies agreed within 0.13 meV per atom in nine of ten, but about one magnetic run in fifty ended in another state."}}, "run_times": {"relaxation_and_ground_state": ["The learned potential PET-MAD, first guess at the structure, which DFT may not use (68 atoms): 13 s on 4 vCPUs (AMD EPYC).", "r²SCAN+rVV10 single point, 2 runs (68 atoms): 47 s (24 k-points) and 52 s (6 k-points, spin-polarised) on 16 vCPUs (Intel Xeon).", "r²SCAN+rVV10 relaxation (68 atoms, 6 k-points, 7 steps): 57 s on 16 vCPUs (Intel Xeon).", "r²SCAN+rVV10 single point with band energies, 2 runs (68 atoms, 6 k-points): 1.7 min (bands at 27 k-points) and 1.8 min (bands at 23 k-points) on 16 vCPUs (Intel Xeon).", "Together these used 99 vCPU-minutes."]}}